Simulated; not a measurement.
{"formula": "KCN", "space_group": "Pmmn", "property": "relaxed structure and ground state", "method": {"name": "LAK", "program": "VASP 6.6.1", "in_general": "The crystal is relaxed with density functional theory in VASP, a plane-wave PAW code, using LAK, a meta-GGA functional, with spin. DFT starts from a learned potential's guess (PET-MAD or PET-OMat) where that lies near the starting structure, and from the starting structure too where the guess goes far. A few collinear magnetic orders are tried wherever a moment survives, and the relaxation keeps the starting symmetry unless such an order lowers it. All this is at 0 K, for perfectly ordered crystals, without zero-point energy, spin–orbit coupling, a Hubbard U or long-range dispersion forces. VASP gives the energies, forces and stresses, and our own optimiser moves the atoms and the cell, with the stress corrected for the finite cutoff.", "caveats": ["At room temperature it is cubic, with its CN ions oriented at random. This is the ordered orthorhombic form that it takes when cold."]}, "structure": {"origin_choice": 2, "cell": {"a": 4.149, "b": 5.99, "c": 5.248}, "sites": [["K", "2a", 0.25, 0.25, 0.219], ["C", "2b", 0.25, 0.75, 0.3675], ["N", "2b", 0.25, 0.75, 0.144]], "relaxed_in": "LAK", "starting_structure": "a calculated one from the Materials Cloud three-dimensional crystals database, as copied in the data set Massive Atomic Diversity", "before_relaxation": {"space_group": "Pmmn", "origin_choice": 2, "cell": {"a": 4.145, "b": 6.061, "c": 5.267}, "sites": [["K", "2a", 0.25, 0.25, 0.2275], ["C", "2b", 0.25, 0.75, 0.3602], ["N", "2b", 0.25, 0.75, 0.1366]]}}, "values": {"volume_Å3_per_atom": 21.74, "density_g_per_cm3": 1.66, "formation_energy_eV_per_atom": -0.412, "band_gap_eV": 5.61, "least_direct_gap_eV": 5.88, "magnetic_order": "none"}, "notes_on_the_results": {"notes": ["Relaxed KCN: space group Pmmn, 6 atoms in the primitive cell, 21.74 Å³ per atom, 1.66 g/cm³", "Neighbours: K has 4 N (2 at 2.82 and 2 at 3.02 Å) and 4 C (2 at 3.00 and 2 at 3.09 Å) [2 more C at 3.71 Å]. C has 1 N at 1.17 Å and 4 K (2 at 3.00 and 2 at 3.09 Å). N has 1 C at 1.17 Å and 4 K (2 at 2.82 and 2 at 3.02 Å).", "Formation energy: −0.412 eV per atom, from bcc K (space group Im-3m), graphite (space group P6_3/mmc) and N₂ molecules.", "Magnetism: no moments survive from a start with parallel spins.", "Band gap (LAK): 5.61 eV, indirect, from the zone-boundary point k = (0, 0, 0.5) to Γ. The least direct gap is 5.88 eV, at a point near k = (0, 0, 0.27). Here k is in the reciprocal axes of the conventional cell."]}, "run_times": {"this_calculation": ["VASP, LAK single point, 2 runs (6 atoms): 64 s (160 k-points) and 65 s (36 k-points, spin-polarised, light settings) on 4 vCPUs.", "The learned potential PET-OMat, finite-difference Hessian to precondition DFT's relaxation (6 atoms): 10 s on 4 vCPUs (AMD EPYC).", "VASP, LAK relaxation (6 atoms, 36 k-points, 7 steps): 6.0 min on 4 vCPUs (AMD EPYC).", "VASP, LAK single point with band energies (6 atoms, 72 k-points, bands at 136 k-points): 4.8 min on 4 vCPUs (Intel Xeon).", "Together these used 52 vCPU-minutes."]}}